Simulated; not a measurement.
{"formula": "Bi3GaO6", "space_group": "Cmc2_1", "property": "band gap under pressure", "method": {"name": "r²SCAN, from cells of slightly less and more volume with the shape and atoms relaxed, at 0 K", "program": "dft", "known_error": "In our tests of r²SCAN on nine mostly stiff crystals without moments, the gap's dE/d ln V was on average 1.0 eV from the measured one and its dE/dP 7 meV per GPa, though a soft crystal's error per GPa can be many times that."}, "notes": ["The slopes leave out spin–orbit coupling, which can change them.", "The remaining notes are on the crystal's structure and ground state.", "With spin–orbit coupling a gap in r²SCAN is usually too narrow, so it needn't be nearer the real one than the gap without."], "caution": "Some of these results are doubtful; see the notes after them.", "structure": {"cell": {"a": 9.516, "b": 11.87, "c": 5.447}, "sites": [["Bi", "4a", 0, 0.1005, 0], ["Bi", "8b", 0.1917, 0.3828, -0.0135], ["Ga", "4a", 0, 0.3047, 0.5409], ["O", "4a", 0, 0.276, 0.2131], ["O", "4a", 0, 0.4395, 0.7151], ["O", "8b", 0.1494, 0.0334, 0.2598], ["O", "8b", 0.1634, 0.2492, 0.6943]], "relaxed_in": "r²SCAN", "starting_structure": "a calculated one from the Alexandria database"}, "values": {"gap_slope_with_pressure_meV_per_GPa": null, "gap_slope_with_log_volume_eV": null, "least_direct_gap_slope_with_log_volume_eV": 2.96, "hydrostatic_bulk_modulus_GPa": 52.5}, "ground_state": {"method": "r²SCAN", "program": "dft", "energy_above_hull_meV_per_atom": 58, "band_gap_eV": 3.02, "band_gap_with_spin_orbit_eV": 2.39, "magnetic_order": "none"}, "notes_on_the_results": {"notes": ["With 2% less and more volume (steps of 0.02 in ln V), and the shape and atoms relaxed, the pressure changes by +1.15 and −0.95 GPa, which is a bulk modulus of 52.5 GPa. Each 1% of volume changes a by 0.42%, b by 0.68% and c by −0.10%.", "The r²SCAN gap changes by −51 meV when squeezed and by +33 meV when stretched. Those make no single slope, as the bottom of the conduction bands moves to another k-point when squeezed. The squeezed side alone gives a dE/d ln V of 2.54 eV and the stretched side 1.65, and neither counts as a result.", "The least direct gap changes by −56 meV when squeezed and by +62 meV when stretched, so its dE/d ln V is 2.96 eV and its dE/dP is −56.4 meV per GPa.", "A small strain leads to a lower energy, so the structure may be unstable, and these results are for it with its symmetry kept.", "The remaining notes are on the crystal's structure and ground state.", "Without spin–orbit coupling, a wide gap in r²SCAN of an oxide of Bi is typically within about 10% of the measured edge of absorption."]}, "run_times": {"this_property": ["r²SCAN relaxation in a fixed cell, 8 runs (20 atoms, 120 k-points): from 22 s (3 steps) to 47 s (7 steps) on 16 vCPUs (AMD EPYC), summing to 4.8 min.", "r²SCAN single point with band energies, 3 runs (20 atoms, 32 k-points): from 12 s (bands at 43 k-points) to 17 s (bands at 42 k-points) on 16 vCPUs (AMD EPYC), summing to 46 s.", "Together these used 89 vCPU-minutes."]}}